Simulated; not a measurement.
{"formula": "Na3ScPu2S6", "space_group": "C2/m", "property": "relaxed structure and formation energy", "method": {"name": "r²SCAN", "program": "dft", "known_error": "On compounds of Pa to Cm in our tests, with or without rVV10, it missed over 50 measured formation enthalpies by 0.07 to 0.08 eV per atom and 147 volumes by 2.2% on average."}, "notes": ["A learned potential took the relaxation's first steps, and DFT finished it. No distortion of lower symmetry was looked for, except any that an order of spins or orbitals brings, so the crystal may be unstable against one.", "The values with spin–orbit coupling rest on a further run, with no atom moved and the spins started along c. All the others leave it out. With Pa to Cm we haven't tested the coupling's effect on the formation energy against measurement, and it can differ much between functionals and between programs.", "The hull is built from a list of measured and predicted phases of these elements, in the same method. Most of those were relaxed by a learned potential and then loosely by DFT, which in a few left the potential's cell as it was.", "In our tests the cohesive energies of 22 transition metals missed by 0.4 eV per atom on average, and a compound carries its elements' errors in proportion.", "In our tests the cohesive energies of Th to Cm missed by up to 1 eV per atom.", "The density takes Pu's mass number as 244.", "A label such as Na1 counts that element's sites, in the structure's order.", "The formation energy is relative to bcc Na, hcp Sc (ferromagnetic in r²SCAN, unlike the real metal; the moments lower that metal by about 40 meV per Sc atom), distorted δ-Pu (not its usual form, antiferromagnetic in r²SCAN, unlike the real metal) and orthorhombic S₈.", "Our list of phases has no other structure of this formula, so none was compared.", "A partly filled 5f shell has several states in r²SCAN, and a calculation can end in one that is up to 0.1 eV per atom above the lowest, with another gap and another ranking of the magnetic orders.", "The moments on plutonium are the spins alone, without the orbital moment, which opposes the spin and is usually as large or larger. The real moments on plutonium, and their order, may be quite different, or they may vanish. With five 5f electrons plutonium's real moment is about 1 μB at most, and with six it is zero, so a larger spin here doesn't mean a larger real moment.", "Plutonium has no stable isotope, so this crystal is radioactive.", "Its gap is called direct or indirect in the zone of the magnetic cell, which is 4 times as large as the crystal's primitive cell and folds its bands. r²SCAN puts the filled 5f levels of plutonium too high and the empty ones too low, so the real gap may be much wider than r²SCAN's.", "With spin–orbit coupling a gap in r²SCAN is usually too narrow, so it needn't be nearer the real one than the gap without.", "r²SCAN can choose the wrong magnetic order, or give one to a crystal that really has none."], "caution": "Some of these results are doubtful; see the notes after them.", "structure": {"cell": {"a": 6.904, "b": 11.96, "c": 6.972, "beta": 109.33}, "sites": [["Na", "2a", 0, 0, 0], ["Na", "4g", 0, 0.3335, 0], ["Sc", "2d", 0, 0.5, 0.5], ["Pu", "4h", 0, 0.1667, 0.5], ["S", "4i", 0.2594, 0, 0.7241], ["S", "8j", 0.2339, 0.342, 0.7266]], "relaxed_in": "r²SCAN", "before_relaxation": {"source": "a calculated one from the Alexandria database", "space_group": "C2/m", "cell": {"a": 6.844, "b": 11.859, "c": 7.013, "beta": 109.02}, "sites": [["Na", "2a", 0, 0, 0], ["Na", "4g", 0, 0.3331, 0], ["Sc", "2d", 0, 0.5, 0.5], ["Pu", "4h", 0, 0.1667, 0.5], ["S", "4i", 0.2536, 0, 0.7218], ["S", "8j", 0.2348, 0.3397, 0.7233]]}}, "values": {"formation_energy_eV_per_atom": -1.953, "energy_above_hull_meV_per_atom": 12, "cohesive_energy_eV_per_atom": 4.57, "band_gap_eV": 0.88, "gap_is_direct": true, "least_direct_gap_eV": 0.88, "density_g_per_cm3": 4.86, "volume_Å3_per_atom": 22.64, "magnetic_order": "antiferromagnetic", "kind_of_order_is_decided_in_this_method": true, "net_moment_μB_per_formula_unit": 0.0, "formation_energy_with_spin_orbit_eV_per_atom": -1.941, "band_gap_with_spin_orbit_eV": 0.71, "dimensions_of_bonding": 3, "is_polar": false, "nearest_neighbours_Å": {"Sc–S": 2.63, "Pu–S": 2.79, "Na–S": 2.87}, "neighbours": {"Na1": "6 S (4 at 2.87 and 2 at 3.03 Å) [NaS₆ octahedron, angles 82 to 98°]", "Na2": "6 S (4 at 2.88 and 2 at 3.02 Å) [NaS₆ octahedron, angles 82 to 95°]", "Sc": "6 S (2 at 2.63 and 4 at 2.64 Å) [ScS₆ octahedron]", "Pu": "6 S at 2.79 Å [PuS₆ octahedron, angles 82 to 94°]", "S1": "1 Sc at 2.63 Å, 2 Pu at 2.79 Å and 3 Na (2 at 2.88 and 1 at 3.03 Å)", "S2": "1 Sc at 2.64 Å, 2 Pu at 2.79 Å and 3 Na (1 at 2.87, 1 at 2.88 and 1 at 3.02 Å)"}, "shortest_distances_of_other_pairs_Å": {"Na–Na": 3.98, "Pu–Pu": 3.99, "Sc–Pu": 3.99}, "lowest_mixture_of_other_formulas": [{"formula": "NaPuS2", "space_group": "R-3m", "share_of_atoms": 0.667, "formation_energy_eV_per_atom": -1.938, "structure_is_by_analogy": true}, {"formula": "NaScS2", "space_group": "R-3m", "share_of_atoms": 0.333, "formation_energy_eV_per_atom": -2.018, "structure_is_from": "the Materials Project"}], "energy_above_that_mixture_meV_per_atom": 12}, "notes_on_the_results": {"notes": ["Through its 6 S, each Na shares edges with 6 Na, 2 Sc and 4 Pu, and corners with 2 Sc and 4 Pu. Through its 6 S, Sc shares edges with 6 Na and 6 Pu, and corners with 6 Na. Through its 6 S, Pu shares edges with 6 Na, 3 Sc and 3 Pu, and corners with 6 Na.", "In its magnetic order, a distortion shifts atoms by up to 0.01 Å, which is averaged out in the structure that is given.", "Its band edges weren't searched for again with spin–orbit coupling, so its gap with that may be too wide."]}, "run_times": {"relaxation_and_ground_state": ["The learned potential PET-OMat, first guess at the structure, which DFT may not use (12 atoms): 12 s on 4 vCPUs (Intel Xeon).", "r²SCAN single point, 6 runs (12 atoms, spin-polarised): from 45 s (45 k-points, light settings) to 78 s (60 k-points, light settings) on 4 vCPUs (Intel Xeon), summing to 6.3 min.", "r²SCAN single point, 16 runs (spin-polarised): from 13 s (24 atoms, 24 k-points, light settings) to 16 min (48 atoms, 48 k-points) on 16 vCPUs, summing to 28 min.", "r²SCAN relaxation, 3 runs (spin-polarised): from 2.0 min (12 atoms, 80 k-points, 6 steps) to 11 min (48 atoms, 24 k-points, 5 steps) on 16 vCPUs (Intel Xeon), summing to 16 min.", "r²SCAN single point with band energies, 3 runs (48 atoms, spin-polarised): from 7.6 min (16 k-points, bands at 12 k-points) to 24 min (48 k-points, bands at 28 k-points) on 16 vCPUs (Intel Xeon), summing to 49 min.", "r²SCAN+SOC single point with band energies (48 atoms, 16 k-points, bands at 12 k-points): 48 min on 32 vCPUs (Intel Xeon).", "Together these used 51 vCPU-hours."]}}